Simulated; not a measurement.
{"formula": "KLi2(OH)3", "space_group": "P2_1/m", "property": "lattice thermal conductivity", "of": {"temperature_K": 600}, "method": {"name": "the phonons' Boltzmann equation with three-phonon, four-phonon and isotope scattering, and wave-like tunnelling between branches, on forces from r²SCAN+rVV10", "program": "The DFT code, phono3py 4.13 and FourPhonon 1.3, with our own scripts for the force constants", "known_error": "In our tests near 300 K, some in PBEsol, crystals that were too anharmonic for this method or had imaginary modes came out at 0.3 to 4 times the measured value."}, "notes": ["The crystal is taken as perfectly ordered, and any mixing of its elements on one kind of site, as in a solid solution, would usually lower the conductivity, and greatly if their masses differ widely.", "An element's sites are numbered in the order in which the structure lists them.", "Wavevectors q are in the reciprocal axes of the conventional cell.", "The remaining notes are on the crystal's structure and ground state.", "The gap in r²SCAN+rVV10 is typically 20 to 30% too narrow, by our tests."], "caution": "Some of these results are doubtful; see the notes after them.", "structure": {"cell": {"a": 5.663, "b": 5.034, "c": 5.946, "beta": 102.48}, "sites": [["K", "2e", 0.1579, 0.25, 0.2734], ["Li", "4f", 0.3487, 0.0043, 0.8156], ["O", "2e", 0.0881, 0.25, 0.7967], ["O", "2e", 0.6182, 0.25, 0.9207], ["O", "2e", 0.6763, 0.25, 0.4203], ["H", "2e", 0.6135, 0.25, 0.5586], ["H", "2e", 0.7806, 0.25, 0.8906], ["H", "2e", 0.9687, 0.25, 0.6518]], "relaxed_in": "r²SCAN+rVV10", "starting_structure": "a calculated one from the Materials Project"}, "values": {"conductivity_W_per_m_K": null}, "ground_state": {"method": "r²SCAN+rVV10", "program": "dft", "energy_above_hull_meV_per_atom": 0, "magnetic_order": "none"}, "notes_on_the_results": {"notes": ["The conductivity isn't settled, since in displacements as large as thermal motion's at 600 K the cubic forces are 37.0% of the harmonic ones, and we trust force constants of the lattice at rest only up to 30%. The fitted force constants give no imaginary phonon.", "The calculation gives its phonons a mean width of 34.0% of their frequencies, counting none as over 100%, which is too wide for the method, whose limit is 8%. That width may be the method's error, since the crystal has stiff bonds, with phonons up to 3742 cm⁻¹, and where such bonds swing, as in a molecular ion, this method can overstate four-phonon scattering. Without four-phonon scattering, whose calculated rates are unsure once they are so high, the mean width would be 6.5%. The solution itself came to 2.02 W/(m K), as a mean over directions. That and the figures below may be far off, and count as no values. In our tests, crystals that were too anharmonic mostly came out at 0.4 to 0.9 times their measured conductivities, but CuI at 4 times. The force constants were fitted to the forces in 78 randomly displaced supercells, with Born charges found by perturbation theory with r²SCAN.", "By direction, the solution came to 2.24 W/(m K) along a, 1.52 along b and 2.27 along c, and its principal values are 1.52, 2.18 and 2.37. The lowest lies along b.", "The heat capacity is 3.56 MJ/(m³ K). In displacements as large as classical thermal motion's, the cubic forces are 37% of the harmonic ones. The strongest bonds set that figure, which says little of a loosely held atom. Over all the modes, most of which carry little heat, the phonons' widths are on average 34.0% of their frequencies, and would be 6.5% without four-phonon scattering. Four-phonon collisions make 49% of the scattering of those that carry the heat.", "Half of the heat is carried by phonons below 67 cm⁻¹, and nine tenths below 285, in a spectrum that reaches 3742 and whose widest gap runs from 1103 to 3496. Half is carried by free paths of over 2.4 nm, in modes that hold 0.86% of the heat capacity. Half is carried by phonons that are faster than 2.8 km/s, and half by those that live longer than 0.81 ps. These medians follow whichever modes still carry the heat, so more scattering can raise them.", "By frequency, in steps of 50 cm⁻¹ from zero, the shares of the heat are 26, 39, 6, 9, 7, 4, 3 and 2%, with 4% above 400. By branch, counted from the lowest at each wavevector, the first 6 carry 15, 26, 24, 1, 1 and 1%, and the other 48 together 31%.", "These are the 8 modes with the largest shares of the heat on this mesh of 441 wavevectors, each with its number of equivalent wavevectors, its frequency, speed and lifetime, and their joint share: branch 3 at q = (0, 1/9, 0), ×2, 46 cm⁻¹, 6.0 km/s, 3.5 ps, 4.1%; branch 3 at q = (1/7, 1/9, 0), ×4, 64 cm⁻¹, 5.1 km/s, 1.7 ps, 2.7%; branch 3 at q = (1/7, 0, 0), ×2, 53 cm⁻¹, 5.9 km/s, 2.0 ps, 2.7%; branch 2 at q = (0, 0, 1/7), ×2, 27 cm⁻¹, 3.4 km/s, 6.1 ps, 2.6%; branch 3 at q = (0, 0, 1/7), ×2, 46 cm⁻¹, 5.3 km/s, 2.4 ps, 2.5%; branch 3 at q = (1/7, 1/9, −1/7), ×4, 67 cm⁻¹, 4.7 km/s, 1.8 ps, 2.4%; branch 3 at q = (1/7, 0, −1/7), ×2, 54 cm⁻¹, 4.8 km/s, 2.7 ps, 2.3%; branch 2 at q = (1/7, 0, 0), ×2, 27 cm⁻¹, 3.1 km/s, 6.1 ps, 2.3%. The modes nearest Γ also stand for the longer waves that the mesh misses, so their shares, and those of the lowest frequencies, depend on the mesh. The four-phonon rates are sampled at random, so the lifetime and share of a mode that is scattered mostly that way can be far off.", "It would be 38% higher without four-phonon scattering, the same with one isotope of each element, and the same by relaxation times. Tunnelling between modes gives 72% of it, or 1.5 W/(m K), which is left out of the shares of the heat above. Our own correction for the longest sound waves, which phono3py's mesh samples poorly, gives 4% of the conductivity. In grains of 100 nm, whose walls scatter every phonon, it is 1.99 W/(m K), or 99% as much. That includes 1.5 W/(m K) of tunnelling, which was calculated again with the walls' scattering added to the modes' widths. Of the heat in those grains, tunnelling aside, half is carried below 71 cm⁻¹ and nine tenths below 295, and the lowest three branches carry 63%. With tunnelling, the conductivity within such a grain is 2.20 W/(m K) along a, 1.49 along b and 2.24 along c. Tunnelling isn't calculated again for the mean values without four-phonon scattering and with one isotope of each element, but is held at 1.5 W/(m K).", "By the fitted force constants, the lowest optical mode at Γ is 101 cm⁻¹, moving the atoms mostly along b, with 91% of its kinetic energy on K; and the lowest mode of the waves that double the cell, at q = (0, 0, 1/2), is 53 cm⁻¹, moving the atoms mostly along b, with 47% of its kinetic energy on O (16% on O2 and 16% on O1), 38% on K and 13% on Li. A mode can be low because its atoms are heavy, so these shares needn't show which atom is held most loosely.", "At 600 K its phonons are strongly damped. Heat then also shifts their frequencies, which is left out, and can change the value by a third or more. The widths and the four-phonon share may be too high, and the conductivity too low, since the crystal has stiff bonds, with phonons up to 3742 cm⁻¹, and where such bonds swing, as in a molecular ion, this method can overstate four-phonon scattering. Hydrogen's zero-point motion is large, and its effect on the force constants is left out. In our test, r²SCAN gave LiH 1.5 times its measured conductivity, and NaH 3 times a pressed pellet's.", "A separate calculation of its harmonic spectrum, by frozen waves, found no imaginary mode at its own wavevectors.", "The remaining notes are on the crystal's structure and ground state.", "Learned potentials relaxed some other structures of this formula and put them higher, and DFT didn't calculate them, so one may still be lower."]}, "run_times": {"this_property": ["Drawing of randomly displaced supercells: 2 s on 4 vCPUs (Intel Xeon).", "r²SCAN+rVV10 single point, 78 runs: from 6 s (90 atoms, 2×2×2 k-mesh) to 14 s (90 atoms, 9 k-points) on 16 vCPUs (AMD EPYC), summing to 12 min.", "r²SCAN+rVV10 single point, 4 runs (54 atoms, 6 k-points): 9 to 12 s each on 4 vCPUs (AMD EPYC), summing to 44 s.", "r²SCAN DFPT permittivity and Born charges with their ground state (18 atoms, 60 k-points, further k-points of its own for the field's response): 10 s on 16 vCPUs (AMD EPYC).", "phono3py and FourPhonon, phonon Boltzmann transport with three-phonon scattering and randomly sampled four-phonon processes, after a fit of force constants to given forces (18 atoms, 441 three-phonon q-points): 5.5 min on 16 vCPUs (AMD EPYC).", "Together these used 4.7 vCPU-hours."]}}